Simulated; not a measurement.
{"formula": "LuH2", "space_group": "Fm-3m", "property": "sound speeds, the Debye temperature, and rough estimates of the thermal conductivity", "method": {"name": "Christoffel's equation for sound, starting from the crystal as relaxed in MS2", "program": "VASP 6.6.1", "run_in": "MS2", "by_quantity": ["Debye temperature, longitudinal speed of sound, transverse speed of sound: MS2, from the elastic constants"], "in_general": "The elastic constants, from strained cells in the ground state's own method, give the speeds and the Debye temperature. Cahill's model gives the conductivity of a glass, and Slack's formula a rough one for the crystal, with no scattering calculated and the anharmonicity guessed from Poisson's ratio. In our test on 51 measured crystals, with r²SCAN's elastic constants, Slack's was typically off by a factor of 2.6, either way. The ground state's own program gives the stresses. Our own scripts fit the elastic constants to them, and apply the published formulas."}, "structure": {"cell": {"a": 4.985}, "sites": [["Lu", "4a", 0, 0, 0], ["H", "8c", 0.25, 0.25, 0.25]], "relaxed_in": "MS2", "starting_structure": "a measured one from the Crystallography Open Database"}, "values": {"longitudinal_sound_speed_of_a_polycrystal_in_km/s": 4.47, "shear_sound_speed_of_a_polycrystal_in_km/s": 2.6, "Debye_mean_of_the_sound_speeds_in_km/s": 2.86, "highest_sound_speed_in_any_direction_in_km/s": 4.76, "lowest_sound_speed_in_any_direction_in_km/s": 2.14, "acoustic_impedance_of_a_polycrystal_in_MRayl": 42.5, "Debye_temperature_from_the_elastic_constants_in_K": 391, "least_lattice_thermal_conductivity_at_300_K_by_Cahill's_model_in_W/(m_K)": 1.02, "lattice_thermal_conductivity_at_300_K_by_Slack's_formula_in_W/(m_K)": null}, "notes_on_the_results": {"notes": ["Sound, from the elastic constants by VASP's MS2: in a polycrystal 4.47 km/s lengthwise and 2.60 in shear, from a bulk modulus of 104 GPa, a shear modulus of 64.2 GPa and a density of 9.49 g/cm³. Its acoustic impedance is 42.5 MRayl.", "The three waves' speeds in km/s are 4.14, 2.96 and 2.96 along a. Over all directions they range from 2.14 to 4.76.", "Debye temperature: 391 K, from a mean speed of 2.86 km/s, which is over the single crystal's directions and weights the slowest waves most.", "Cahill's model gives 1.02 W/(m K) at 300 K for the conductivity that its lattice would have as a glass, which is roughly the least that it could have.", "In MS2 it is a metal, whose electrons carry and scatter heat, so Slack's estimate is left out."]}, "run_times": {"this_calculation": ["The learned potential PET-OMat, finite-difference Hessian to precondition DFT's relaxation, 2 runs (3 atoms): 8 to 9 s each on 4 vCPUs (AMD EPYC).", "VASP, MS2 relaxation in a fixed cell for the elastic constants, 2 runs (3 atoms, 21×21×21 k-mesh, 3 steps): 8.7 to 9.4 min each on 16 vCPUs (AMD EPYC).", "Together these used 4.8 vCPU-hours."]}}